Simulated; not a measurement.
{"formula": "C22H24Eu2O16", "space_group": "P-1", "property": "Bader charges", "method": {"name": "r²SCAN+rVV10, with Bader's analysis of the density", "program": "our DFT code", "known_error": "In our tests on over 100 crystals, our DFT code's and VASP's mean charges of an element differed by 0.01 e in the median, and by about 0.3 e at most, in perchlorates, where our DFT code's match a calculation with all the electrons."}, "notes": ["Sites are numbered by element in the order of the structure's list, and are given only where an element's atoms differ by 0.05 e or more.", "A Bader charge is not an oxidation state: in a salt it's usually smaller, and in an alloy it also counts how the atoms share the space.", "Our own script averages the atoms' charges, and gives any maximum of the density on a bond between two like atoms of a non-metal or metalloid to those atoms.", "The remaining notes are on the crystal's structure and ground state.", "r²SCAN puts Eu's filled 4f levels too high, which narrows the gap of a compound of divalent Eu or closes it, and its volume can be 5% too small. It also binds trivalent Eu too weakly, by about 0.6 eV for each Eu atom beyond its usual error, in our test against measurement.", "Beside the open 4f shell of trivalent Ce, Eu or Yb, the gap in r²SCAN+rVV10 usually opens at the 4f levels, and was 4 to 8 times too narrow in our tests on five oxides.", "r²SCAN+rVV10 can choose the wrong magnetic order, or give one to a crystal that really has none."], "caution": "The crystal's structure or ground state is in some doubt; see the notes after the results.", "values": {"mean_charges_e": {"Eu": 2.23, "H": 0.25, "C": 0.45, "O": -1.27}, "charges_of_unlike_sites_e": {"H1": 0.04, "H2": 0.64, "H3": 0.08, "H4": 0.02, "H5": 0.02, "H6": 0.63, "H7": 0.06, "H8": 0.06, "H9": 0.65, "H10": 0.63, "H11": 0.12, "H12": 0.07, "C1": 0.03, "C2": 0.0, "C3": 1.74, "C4": 1.67, "C5": -0.03, "C6": -0.02, "C7": -0.01, "C8": -0.04, "C9": -0.04, "C10": -0.03, "C11": 1.66, "O1": -1.28, "O2": -1.29, "O3": -1.25, "O4": -1.29, "O5": -1.29, "O6": -1.29, "O7": -1.28, "O8": -1.23}, "mean_basin_volumes_Å3": {"Eu": 14.4, "H": 5.0, "C": 8.8, "O": 15.8}}, "structure": {"cell": {"a": 6.777, "b": 9.858, "c": 10.57, "alpha": 90.91, "beta": 110.65, "gamma": 108.13}, "sites": [["Eu", "2i", 0.246, 0.4091, 0.0802], ["H", "2i", -0.0061, 0.6499, 0.6756], ["H", "2i", 0.1204, 0.8825, 1.0114], ["H", "2i", 0.1175, 0.8672, 0.3467], ["H", "2i", 0.1411, 0.4143, 0.5838], ["H", "2i", 0.1346, 0.6041, 0.4301], ["H", "2i", 0.2373, 0.7662, 0.0447], ["H", "2i", 0.187, 0.8421, 0.5895], ["H", "2i", 0.2721, 0.6726, 0.6849], ["H", "2i", 0.0915, 0.1436, 0.87], ["H", "2i", 0.3306, 0.252, 0.8752], ["H", "2i", 0.4272, 0.3257, 0.4531], ["H", "2i", 0.3847, 0.0576, 0.7655], ["C", "2i", 0.0219, 0.472, 0.569], ["C", "2i", 0.1172, 0.5964, 0.6869], ["C", "2i", 0.2333, 0.1134, 0.2385], ["C", "2i", 0.1748, 0.5451, 0.8238], ["C", "2i", 0.2, 0.9618, 0.4236], ["C", "2i", 0.2679, 0.0979, 0.3846], ["C", "2i", 0.2406, 0.9477, 0.56], ["C", "2i", 0.3747, 0.2197, 0.4829], ["C", "2i", 0.3501, 0.0687, 0.6586], ["C", "2i", 0.4169, 0.2053, 0.6201], ["C", "2i", 0.4658, 0.6643, 0.2762], ["O", "2i", 0.1206, 0.0053, 0.1489], ["O", "2i", 0.0295, 0.5046, 0.8782], ["O", "2i", 0.116, 0.7892, -0.0245], ["O", "2i", 0.1956, 0.2442, 0.8928], ["O", "2i", 0.3257, 0.2378, 0.214], ["O", "2i", 0.3667, 0.5376, 0.8859], ["O", "2i", 0.4171, 0.6784, 0.1492], ["O", "2i", 0.4175, 0.541, 0.3116]], "relaxed_in": "r²SCAN+rVV10", "starting_structure": "a measured one from the Crystallography Open Database"}, "ground_state": {"method": "r²SCAN+rVV10", "program": "our DFT code", "energy_above_hull_meV_per_atom": 112, "magnetic_order": "ferromagnetic", "kind_of_order_is_decided_in_this_method": false}, "notes_on_the_results": {"notes": ["The basins leave out 4% of the cell, where the density is under 0.001 electrons per bohr³.", "The remaining notes are on the crystal's structure and ground state.", "The crystal's relaxation moved far from the starting structure.", "Its Eu has a moment of about 6 μB, which marks it as trivalent, or nearly so. The real trivalent ion has no moment in its ground state, since its orbital moment, which is left out here, cancels its spin. r²SCAN+rVV10 also puts its one empty majority-spin 4f level at or just above the Fermi level, which closes any real gap or makes it far too narrow.", "The magnetic order is undecided, since the lowest states are too close to rank with confidence."]}, "run_times": {"this_property": ["Our DFT code, r²SCAN+rVV10 single point with Bader charges (64 atoms, 80 k-points, spin-polarised): 5.2 min on 16 vCPUs (AMD EPYC)."]}}